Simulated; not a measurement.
{"fragment": "Si3H8", "formula": "Si3H8", "covered_by": "Cl*, 10 in the cell, or 9.0 a nm²", "face": "CoSi₂(111)", "about": "Part of a network of reactions for the thermal atomic layer deposition of CoSi2 on itself. The slab was cut from the crystal at rev-vdW-DF2's lattice (a = 5.349 Å), and is 10.7 Å thick, with its lowest 50% of atoms held and Si outermost. In rev-vdW-DF2 it had the lowest surface energy of 18 endings of 9 low-index faces that aren't polar, each in its smallest cell, at chemical potentials midway between those of the film's equilibria with its two neighbouring solids. In rev-vdW-DF2's tests of this slab with Cl, CO and an adatom, a finer k-mesh than the energies' moved an energy of adsorption by up to 0.02 eV (1.6%), a wider cell (where the site was the same) by 0.01 eV (1.2%), and more held layers by 0.09 eV (7.5%), where the percentages are of those energies' mean size.", "method": "Plane-wave PAW DFT in our DFT code. rev-vdW-DF2 made the structures and vibrations, from starts that learned potentials proposed, and r²SCAN+rVV10, optB88-vdW and RPBE are single points on those structures. optB88-vdW is close kin to rev-vdW-DF2, so their agreement shows little. RPBE has no dispersion, so it binds large fragments too weakly, to the slab and to each other. A star marks what is adsorbed. Energies are electronic, with no zero-point energy unless they say so. PET-MAD ran with D3 dispersion. The slab is Co36Si72, with its lowest 54 atoms held, in a cell of 1.12 nm² by 30 Å, with a dipole correction. Its k-mesh is 2×2 shifted for structures and 3×3 shifted for energies, which are extrapolated from a Gaussian smearing of 0.2 eV. Each energy had a search for lower electronic states. rev-vdW-DF2's also tested for a magnet, and the other methods have spin only where it found one. In a bond or a structure the slab's atoms are marked (s) and the layer's (l), and z is from the slab's highest atom under the layer alone. Atoms count as bonded within 1.22 times the sum of their covalent radii plus 0.1 Å, and hollows of different stacking aren't told apart. Wavenumbers are with the slab held still, so by the reduced mass the stretch of a bond to one of its atoms is too low, by up to about half where that atom is much the lighter. The layer is held still too, so the stretch of a heavy atom's bond to one of its light atoms can be several times too low. The layer's copies are spectators, and whatever the equation names is added to them. Every structure has that same count, which stay whole on the slab but are arranged anew, and its energy is taken against the layer alone, as its own search arranged it, which needn't be the lowest way. What is added can squeeze the spectators into the rest of a small cell, which can cost more than on a wide face at this coverage. Only a metal atom that is added, bare or in a complex, may bond to spectators, and not if one of its ligands is their like. Any other bond to one counts as another species, and so as another step. Whether such a layer would form, or last at a process's temperature, isn't tested here.", "the_layer_alone_in_rev-vdW-DF2": {"copies_by_their_bonds": {"Cl to 1 Si": 9, "Cl to 1 Co and 1 Si": 1}, "it_rebuilds_the_face": "It moves atoms of the slab by up to about 1.5 Å."}, "known_errors": ["Against 9 binding energies of H, O and small molecules on Ru, Rh and Ir, derived from measurements, the mean absolute error was 0.33 eV (29% of the mean size) in rev-vdW-DF2, 0.49 (43%) in r²SCAN+rVV10, 0.33 (29%) in optB88-vdW and 0.29 (25%) in RPBE. In rev-vdW-DF2, all of them were too strong. RPBE's error is mostly that of NH₃ and two alkanes, which it binds too weakly or not at all. In rev-vdW-DF2, 7 differences between them of over 0.2 eV (0.61 on average) were 25% off, and 100% had the right sign. So rev-vdW-DF2 missed our pass mark (0.2 eV and 25%, with differences under 50% off and 85% right in sign). Trends between faces are barely tested. No measured case had a halogen, a precursor or a large ligand, or was on Mo or a compound.", "That check is of clean faces. Among spectators only two values were checked, water's binding among O on Ru and CO's barrier to burning among O on Rh (with 0.44 of a layer, against the measured 0.5), and the mean absolute error was 0.18 eV (20% of the mean size) in rev-vdW-DF2, 0.33 (37%) in r²SCAN+rVV10, 0.18 (21%) in optB88-vdW and 0.27 (30%) in RPBE. These are too few for a pass.", "A lower arrangement may exist. A fragment that is no step's reactant has seldom had such a start.", "Of 161 random states and tops on covered faces, a search twice as long from another seed found one lower by over 0.1 eV for 29 (18%), by 1.12 eV at most, and only a higher one for 25. It found one for 1 of the 2 that had none.", "In 14 random cases with no spin in the narrower cells, VASP's r²SCAN+rVV10 gave the saddles' heights over their two ends within 0.008 eV of this program's on average (1.0% of their mean size), and 0.04 eV at worst."], "search": "The learned potential PET-MAD relaxed 112 starts, and then 64 changes to the lowest. The starts brought the free molecule down onto the layer or into a hole in it, or took its poses from the clean face, so a lower form may lie behind a barrier. Some were set aside, as a spectator rose out of contact with the slab (2 starts); one of the slab's atoms left its site (1 start). Another learned potential relaxed the lowest again. DFT relaxed 4 of the proposed structures.", "reaction": "Si3H8(g) → Si3H8*", "its_energy_eV": {"covered": {"rev-vdW-DF2": -0.37, "r²SCAN+rVV10": -0.36, "optB88-vdW": -0.52, "RPBE": 0.21, "range": "0.73 eV, 200% of their mean size (0.16 eV without RPBE)", "signs": "differ, but only by RPBE's"}, "clean": {"rev-vdW-DF2": -0.52, "r²SCAN+rVV10": -0.5, "optB88-vdW": -0.63, "RPBE": 0.28}}, "rise_from_the_clean_face_eV": {"rev-vdW-DF2": 0.15, "r²SCAN+rVV10": 0.13, "optB88-vdW": 0.11, "RPBE": -0.07, "range": "0.22 eV, 191% of their mean size (0.04 eV without RPBE)", "signs": "differ, but only by RPBE's"}, "in_rev-vdW-DF2": {"bonded": "it lies clear of the slab", "bonded_on_the_clean_face": "no bond to the slab", "bonds_to_the_slab_Å": "none, and the nearest contact is 4.36 Å", "own_bonds_Å": {"Si1–H2": 1.49, "Si1–H3": 1.49, "Si1–H4": 1.49, "Si1–Si5": 2.35, "Si5–H6": 1.5, "Si5–H7": 1.5, "Si5–Si8": 2.35, "Si8–H9": 1.49, "Si8–H10": 1.49, "Si8–H11": 1.5}, "bader_charge_e": 0.02, "bader_charges_e": {"Si1": 1.94, "Si5": 1.28, "Si8": 1.93}, "work_function_eV": {"the_layer_alone": 5.88, "with_it": 5.9}, "wavenumbers_cm-1": "25 31 34 48 55 69 100 129 143 309 376 404 416 448 547 572 679 686 840 855 896 911 914 918 922 2128 2139 2142 2144 2152 2155 2158 2164", "to_the_nearest_spectators_Å": ["H3–Cl(l) 3.08", "H9–Cl(l) 3.17", "H3–Cl(l) 3.19"], "structure_Å": "Si1 0.00 0.00 4.97; H2 0.66 -0.49 6.21; H3 0.80 -0.46 3.80; H4 0.00 1.49 4.99; Si5 -2.17 -0.88 4.84; H6 -2.84 -0.40 3.59; H7 -2.98 -0.41 6.00; Si8 -2.07 -3.23 4.87; H9 -1.06 -3.71 3.88; H10 -1.65 -3.68 6.23; H11 -3.39 -3.85 4.55; Cl(l) 2.46 0.77 1.52; Cl(l) -1.29 -5.77 1.48; Cl(l) 0.79 -2.66 1.49"}, "notes_on_the_results": {"doubts": ["Si3H8*, with the layer, moves an atom of the slab by about 1.46 Å, so it doesn't simply lie on the face as that was cut."]}, "run_times": ["a search for a fragment's layers with the learned potential PET-MAD (126 atoms): 2,509 s on 16 vCPUs (AMD EPYC).", "anneals by molecular dynamics, and relaxations with a learned potential, and not DFT (118 atoms): 99 s on one shared H100.", "relaxations with a learned potential, and not DFT, 2 runs (118 to 129 atoms): 1 to 2 s each on one shared H100.", "rev-vdW-DF2 relaxation of a slab in our DFT code, 8 runs (118 to 129 atoms): 76 to 209 s each on 16 vCPUs (AMD EPYC, Intel Xeon).", "rev-vdW-DF2 single point on a slab in our DFT code, with a search for lower electronic states, 4 runs (118 to 129 atoms): 38 to 714 s each on 16 vCPUs (AMD EPYC, Intel Xeon).", "a search for a fragment's poses with the learned potential PET-MAD (119 atoms): 894 s on 16 vCPUs (AMD EPYC).", "a search for a fragment's poses among spectators with the learned potential PET-MAD (129 atoms): 1,280 s on 16 vCPUs (Intel Xeon).", "r²SCAN+rVV10 single point on a slab in our DFT code, with a search for lower electronic states, 2 runs (118 to 129 atoms): 235 to 320 s each on 16 vCPUs (AMD EPYC, Intel Xeon).", "optB88-vdW single point on a slab in our DFT code, with a search for lower electronic states, 2 runs (118 to 129 atoms): 59 to 89 s each on 16 vCPUs (AMD EPYC).", "RPBE single point on a slab in our DFT code, with a search for lower electronic states, 2 runs (118 to 129 atoms): 58 to 76 s each on 16 vCPUs (AMD EPYC, Intel Xeon).", "rev-vdW-DF2 force constants of an adsorbate by finite differences in our DFT code, 2 runs (129 atoms): 490 to 727 s each on 16 vCPUs (AMD EPYC)."]}